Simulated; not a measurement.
{"formula": "Rh6Sn3B2Bi2", "space_group": "P-62m", "property": "plasma frequency and Fermi velocity", "method": {"name": "r²SCAN", "program": "The DFT code and BoltzTraP2 26.3.1", "known_error": "In our tests on 28 metals, its plasma frequencies missed the measured ones by 13% in the median and were mostly too high, most of all in the magnets Fe and FeSn, at 1.7 and 2.6 times the measured."}, "notes": ["BoltzTraP2 interpolated the bands from 528 irreducible k-points. The sums over the Fermi surface are at 300 K, without spin–orbit coupling. The plasma frequency is Drude's, unscreened. All electrons are taken to have one mean free path λ, which isn't calculated. Correlations that make electrons heavier are left out."], "values": {"plasma_frequency_eV": 2.83, "rms_fermi_velocity_1e5_m_per_s": 3.61, "resistivity_times_mean_free_path_1e-16_ohm_m2": 24.7, "lowest_plasma_frequency_eV": 2.33, "highest_plasma_frequency_eV": 3.05, "resistivity_times_mean_free_path_along_best_axis_1e-16_ohm_m2": 22.0, "resistivity_times_mean_free_path_along_worst_axis_1e-16_ohm_m2": 32.5}, "structure": {"cell": {"a": 6.695, "c": 5.643}, "sites": [["Rh", "6i", 0.2469, 0, 0.2507], ["Sn", "3f", 0.5985, 0, 0], ["B", "1a", 0, 0, 0], ["B", "1b", 0, 0, 0.5], ["Bi", "2d", "1/3", "2/3", 0.5]], "relaxed_in": "r²SCAN", "starting_structure": "a calculated one, made by putting other elements into a structure from the Materials Project or the Crystallography Open Database and relaxing it with the learned potential PET-OMat"}, "ground_state": {"method": "r²SCAN", "program": "dft", "energy_above_hull_meV_per_atom": 34, "magnetic_order": "none"}, "notes_on_the_results": {"notes": ["The plasma frequency is 3.05 eV in the ab plane and 2.33 along c, with a root mean square of 2.83. On their own k-mesh, these sums have 0.40 states per eV and atom at the Fermi level.", "The resistivity times λ is 22.0 × 10⁻¹⁶ Ω m² in the ab plane and 32.5 along c, with a harmonic mean of 24.7."]}, "run_times": {"this_property": ["r²SCAN single point with band energies (13 atoms, 252 k-points, bands at 40 k-points): 29 s on 4 vCPUs (AMD EPYC).", "r²SCAN single point with band energies, 6 runs (13 atoms, 252 k-points): from 20 s (bands at 98 k-points) to 41 s (bands at 320 k-points) on 16 vCPUs (AMD EPYC), summing to 3.2 min.", "BoltzTraP2, band interpolation and Boltzmann transport, 4 runs (13 atoms, 7 bands): from 4 s (40 irreducible k-points) to 6 s (528 irreducible k-points) on 4 vCPUs (AMD EPYC), summing to 19 s.", "Together these used 54 vCPU-minutes."]}}